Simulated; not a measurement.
{"material": "amorphous SiO₂/largely crystalline HfO₂ with an oxide layer of 50% Nb and 50% Tm", "family": "dipole layers between amorphous silica and largely crystalline hafnia", "design": {"dopant": "Tm", "codopant": "Nb", "share": 50}, "added_cations_1e14_per_cm2": {"Nb": 3.63, "Tm": 3.63}, "method": "Learned potentials made this structure. NEP89 quenched the two films, and PET-MAD relaxed them, and then, with every mass set to 25 u, melted the middle of the stack at 5000 K, held it at 3200 K for 4.5 ps, cooled it to 1400 K in 9 ps and then to 100 K, and relaxed it. r²SCAN in our DFT code at 500 eV (PAW, Γ point, dipole correction) then relaxed it for up to 12 steps, towards 0.12 eV/Å. Atoms tagged 0 stayed where the potentials put them, and those tagged 2 moved as one body. The undoped stacks' and crystalline oxides' values were calculated beforehand in our DFT code, with the same PAW files. A threshold shift is the vacuum step of a blank, which is the same stack with a layer of HfO₂, less this stack's. The learned potential is poor for open 4f shells, so it melted Lu in place of Tm, and only the DFT relaxation tells the two apart. There Tm is trivalent, with its 4f electrons held in the core, so their levels are left out of the gap.", "check_against_measurements": "This method missed its check: for six elements, differences between mean shifts were 0.32 V off, where 0.25 was allowed and predicting no change gives 0.44. That supports a large change's direction, and not its size. The other quantities are unchecked. No measured shift was compared for Nb. No measured shift was compared for Tm.", "limits": "There is no silicon channel, gate metal or fixed charge, and the layer was put at the interface by hand. The potentials have no explicit long-range electrostatics. PET-MAD's energies favour large dipoles more than r²SCAN's do, so it probably exaggerates differences between layers. The slab's free faces can set its gap. The melt's height is fixed by an assumed volume for each oxide, which the added thickness mostly repeats.", "note": "This is one small glass. Its step scatters from glass to glass by 0.6 to 1.2 V, depending on the layer, so only the mean of many is a prediction. A state's shares are as our DFT code divides it among the atoms, and another division would give other shares.", "caution": "Some of these results are doubtful; see the notes after them.", "zero_of_the_shifts": "The blank only adds HfO₂ to HfO₂, which should shift nothing, yet its vacuum step lies 0.26 ± 0.05 V from that of the stack with no layer, for an unknown cause. So the zero of these shifts is unsure by about that much, and those from the blank were mostly more negative than the measured ones. This layer's mean shift is negative from the blank and positive from the stack with no layer, so the calculation doesn't show which way it moves a threshold.", "threshold_shift_of_all_cells_V": {"mean": -0.153, "standard_error": 0.073, "cells": 128, "mean_from_the_stack_with_no_layer": 0.112}, "r2SCAN": {"vacuum_step_hafnia_less_silica_eV": -0.949, "slab_gap_eV": 3.404, "highest_filled_state_shares": {"O": 0.95, "Si": 0.0, "Hf": 0.05, "Nb": 0.0, "Tm": 0.0}, "lowest_empty_state_shares": {"O": 0.35, "Si": 0.01, "Hf": 0.08, "Nb": 0.55, "Tm": 0.01}, "threshold_shift_V": -0.696, "largest_force_left_eV_per_angstrom": 0.214, "dopants": {"Nb": {"effective_coordination_number": 4.3, "oxygen_bond_angstrom": 1.89, "share_of_its_oxygens_on_Si": 0.28, "share_of_its_oxygens_on_Hf": 0.56}, "Tm": {"effective_coordination_number": 5.46, "oxygen_bond_angstrom": 2.234, "share_of_its_oxygens_on_Si": 0.25, "share_of_its_oxygens_on_Hf": 0.6}}, "Si_O_Si_bridges": 44, "oxygens_on_one_Si": 8, "O_O_bonds": 0}, "structure_from_the_learned_potentials": {"cell_angstrom": [10.5, 10.5, 29.0], "elements": "O O O O O O Si Si Si O O O Si O Si Si Si Si O O O O O Si O O O Si O O Si O O O Si O O O Si O O Si O O O O O Si Si O Si O O O O O Si O O Si O Si O Si Si Si O O Si O O O O Hf Hf O Hf Hf O O Hf O O O Hf O O O O O O O Hf O Hf O O O O O Hf Hf O O O Hf Hf Hf O Hf O Hf O O O Hf O Hf O O O O O Hf O O O O O Hf O O Hf O Hf O O O Hf O O Hf Hf O O O O O Nb Tm O Tm O Nb O O O Nb O Tm Nb Tm O O O O O O", "tags": "110011000000110100011000011101011011011011000001000010111000010101010111122221121222212121222121212221222112111121121212212111122212111111112212111111111111111111111111", "positions_angstrom": [[1.088, 5.848, 11.642], [3.501, 5.691, 10.612], [2.245, 6.961, 5.823], [9.739, 0.756, 5.037], [0.402, 1.474, 10.733], [6.877, 10.303, 10.217], [4.377, 3.445, 6.605], [8.325, 4.834, 6.385], [2.793, 5.748, 6.752], [3.972, 4.904, 5.972], [1.731, 2.239, 8.675], [9.006, 8.667, 5.364], [2.746, 7.823, 14.227], [4.549, 9.509, 12.259], [6.05, 4.673, 8.613], [7.751, 0.388, 11.492], [5.438, 9.182, 6.441], [8.047, 7.608, 6.162], [8.058, 1.578, 6.808], [2.51, 2.904, 11.16], [3.696, 8.153, 10.137], [2.16, 9.079, 7.574], [0.265, 2.458, 6.613], [9.608, 6.411, 8.396], [4.755, 3.789, 8.165], [6.743, 4.019, 9.975], [2.817, 7.302, 12.702], [0.376, 10.397, 10.954], [3.973, 8.956, 5.766], [0.346, 6.964, 17.918], [6.451, 1.424, 6.685], [7.609, 2.02, 11.488], [3.359, 9.305, 14.443], [10.213, 9.863, 7.244], [10.334, 5.065, 10.983], [0.4, 3.96, 9.958], [1.187, 9.284, 5.166], [5.582, 6.176, 9.14], [3.623, 3.122, 12.298], [9.506, 5.06, 7.498], [9.476, 6.052, 9.996], [2.659, 5.868, 11.968], [5.422, 9.258, 8.084], [1.712, 4.614, 7.224], [3.032, 2.526, 6.491], [6.487, 8.022, 6.035], [5.645, 2.652, 5.973], [4.075, 6.703, 9.475], [9.346, 2.083, 5.947], [3.34, 6.514, 8.064], [2.411, 8.58, 6.038], [6.914, 4.845, 7.232], [9.179, 8.494, 16.003], [8.411, 7.38, 7.77], [0.41, 9.449, 9.674], [9.315, 10.279, 11.536], [1.304, 2.652, 10.148], [0.404, 7.352, 8.167], [8.251, 6.157, 5.448], [1.647, 2.975, 7.246], [6.047, 0.08, 5.882], [3.535, 9.542, 10.995], [5.942, 1.275, 8.218], [6.614, 3.365, 11.518], [10.173, 9.781, 5.623], [5.621, 10.489, 9.164], [8.738, 3.546, 5.464], [4.206, 0.15, 9.983], [0.667, 8.96, 8.188], [5.046, 2.863, 11.617], [1.963, 9.999, 11.55], [3.361, 2.251, 13.623], [1.287, 7.689, 14.945], [2.007, 4.424, 22.431], [9.004, 4.418, 22.437], [0.255, 0.283, 22.139], [0.26, 7.008, 23.532], [7.372, 8.188, 19.846], [7.338, 4.009, 18.264], [7.258, 5.534, 22.152], [7.215, 7.625, 16.589], [7.258, 0.284, 22.146], [5.51, 5.864, 23.963], [0.24, 3.005, 21.948], [3.756, 1.755, 23.532], [8.316, 5.932, 16.542], [2.005, 0.615, 23.949], [3.832, 0.717, 18.293], [5.504, 3.052, 23.916], [1.179, 10.114, 16.074], [2.015, 8.308, 23.895], [3.774, 8.257, 21.944], [0.251, 1.756, 23.531], [1.887, 1.638, 19.704], [3.765, 7.01, 23.532], [6.951, 1.398, 17.952], [9.011, 8.305, 23.909], [5.683, 5.893, 16.534], [2.011, 5.868, 23.955], [1.999, 3.055, 23.898], [5.51, 9.67, 22.428], [0.256, 8.217, 19.824], [9.007, 0.61, 23.957], [3.76, 0.284, 22.137], [5.515, 8.306, 23.907], [7.17, 2.656, 19.874], [5.216, 1.573, 16.999], [5.51, 4.419, 22.44], [8.716, 3.299, 14.997], [3.826, 2.329, 19.916], [2.114, 4.136, 20.17], [5.558, 4.971, 18.447], [5.502, 0.61, 23.955], [9.003, 9.466, 20.283], [1.895, 6.961, 20.091], [7.254, 1.756, 23.539], [5.47, 8.942, 20.202], [9.006, 9.669, 22.43], [7.707, 8.987, 18.032], [9.013, 5.862, 23.961], [3.764, 3.006, 21.951], [9.143, 6.934, 19.872], [3.762, 5.532, 22.147], [1.791, 0.679, 17.804], [2.884, 5.27, 17.009], [5.566, 1.545, 20.322], [5.59, 4.23, 20.33], [8.998, 3.053, 23.915], [7.252, 3.003, 21.954], [2.009, 9.674, 22.424], [4.15, 6.443, 18.879], [0.257, 5.531, 22.146], [3.569, 8.28, 19.815], [2.026, 9.468, 20.29], [0.153, 2.822, 19.738], [8.928, 1.662, 19.969], [1.056, 4.112, 14.712], [6.934, 6.567, 18.736], [1.854, 5.508, 18.707], [0.26, 9.546, 18.246], [0.254, 8.255, 21.946], [7.263, 7.01, 23.538], [8.863, 5.43, 18.504], [7.264, 8.254, 21.949], [8.949, 4.186, 20.28], [6.823, 4.232, 12.872], [7.034, 10.372, 12.882], [2.596, 1.853, 16.236], [4.019, 7.138, 16.864], [8.868, 0.326, 18.344], [0.171, 4.408, 18.39], [6.926, 4.385, 15.016], [0.342, 1.586, 13.684], [5.592, 9.68, 13.914], [5.308, 3.196, 15.713], [5.312, 8.394, 17.077], [6.465, 8.256, 14.696], [10.17, 3.293, 13.88], [3.71, 6.782, 15.012], [3.114, 3.805, 15.384], [0.39, 8.387, 16.514], [2.136, 0.688, 14.445], [2.746, 8.258, 17.732], [3.291, 4.658, 12.913], [9.672, 4.297, 12.252], [0.06, 1.704, 17.957], [4.469, 3.222, 18.207], [5.382, 0.392, 15.292]]}, "structure_after_r2SCAN": {"cell_angstrom": [10.5, 10.5, 29.0], "elements": "O O O O O O Si Si Si O O O Si O Si Si Si Si O O O O O Si O O O Si O O Si O O O Si O O O Si O O Si O O O O O Si Si O Si O O O O O Si O O Si O Si O Si Si Si O O Si O O O O Hf Hf O Hf Hf O O Hf O O O Hf O O O O O O O Hf O Hf O O O O O Hf Hf O O O Hf Hf Hf O Hf O Hf O O O Hf O Hf O O O O O Hf O O O O O Hf O O Hf O Hf O O O Hf O O Hf Hf O O O O O Nb Tm O Tm O Nb O O O Nb O Tm Nb Tm O O O O O O", "tags": "110011000000110100011000011101011011011011000001000010111000010101010111122221121222212121222121212221222112111121121212212111122212111111112212111111111111111111111111", "positions_angstrom": [[1.09, 5.727, 11.609], [3.494, 5.598, 10.481], [2.245, 6.961, 5.823], [9.739, 0.756, 5.037], [0.286, 1.447, 10.628], [6.799, 10.254, 10.188], [4.377, 3.445, 6.605], [8.325, 4.834, 6.385], [2.793, 5.748, 6.752], [3.972, 4.904, 5.972], [1.731, 2.239, 8.675], [9.006, 8.667, 5.364], [2.539, 7.616, 13.992], [4.36, 9.653, 12.198], [6.05, 4.673, 8.613], [7.705, 0.342, 11.431], [5.438, 9.182, 6.441], [8.047, 7.608, 6.162], [8.058, 1.578, 6.808], [2.422, 2.848, 11.12], [3.686, 8.143, 10.104], [2.16, 9.079, 7.574], [0.265, 2.458, 6.613], [9.608, 6.411, 8.396], [4.755, 3.789, 8.165], [6.783, 4.007, 9.927], [2.905, 7.202, 12.491], [0.3, 10.389, 10.935], [3.973, 8.956, 5.766], [0.207, 6.934, 17.312], [6.451, 1.424, 6.685], [7.6, 1.965, 11.396], [3.359, 8.944, 14.422], [10.213, 9.863, 7.244], [10.287, 5.019, 10.956], [0.322, 3.935, 9.893], [1.187, 9.284, 5.166], [5.606, 6.186, 9.134], [3.632, 3.028, 12.154], [9.506, 5.06, 7.498], [9.466, 6.061, 9.995], [2.672, 5.749, 11.839], [5.422, 9.258, 8.084], [1.712, 4.614, 7.224], [3.032, 2.526, 6.491], [6.487, 8.022, 6.035], [5.645, 2.652, 5.973], [4.093, 6.694, 9.45], [9.346, 2.083, 5.947], [3.34, 6.514, 8.064], [2.411, 8.58, 6.038], [6.914, 4.845, 7.232], [8.926, 8.477, 15.473], [8.411, 7.38, 7.77], [0.413, 9.422, 9.673], [9.251, 10.219, 11.482], [1.215, 2.63, 10.111], [0.404, 7.352, 8.167], [8.251, 6.157, 5.448], [1.647, 2.975, 7.246], [6.047, 0.08, 5.882], [3.432, 9.56, 10.888], [5.942, 1.275, 8.218], [6.598, 3.296, 11.428], [10.173, 9.781, 5.623], [5.57, 10.495, 9.138], [8.738, 3.546, 5.464], [4.109, 0.158, 9.878], [0.667, 8.96, 8.188], [5.024, 2.785, 11.407], [1.891, 10.012, 11.536], [3.402, 2.166, 13.475], [0.97, 7.765, 14.332], [1.786, 4.47, 21.916], [8.783, 4.464, 21.922], [0.034, 0.328, 21.624], [0.04, 7.053, 23.017], [7.162, 8.141, 19.341], [7.035, 3.986, 17.644], [7.037, 5.579, 21.637], [7.061, 7.535, 16.143], [7.037, 0.33, 21.631], [5.289, 5.91, 23.448], [0.019, 3.05, 21.433], [3.536, 1.8, 23.017], [8.172, 5.833, 16.016], [1.784, 0.66, 23.434], [3.641, 0.328, 18.184], [5.283, 3.098, 23.401], [0.992, 10.084, 15.653], [1.794, 8.353, 23.38], [3.553, 8.302, 21.428], [0.03, 1.802, 23.016], [1.636, 1.637, 19.291], [3.544, 7.055, 23.016], [6.681, 1.319, 17.606], [8.79, 8.35, 23.394], [5.491, 5.936, 16.048], [1.79, 5.913, 23.44], [1.778, 3.1, 23.383], [5.29, 9.715, 21.912], [0.047, 8.185, 19.338], [8.786, 0.655, 23.442], [3.539, 0.33, 21.622], [5.294, 8.352, 23.392], [6.918, 2.67, 19.36], [4.894, 1.406, 16.726], [5.289, 4.464, 21.925], [8.659, 3.016, 14.83], [3.643, 1.979, 19.638], [1.717, 4.212, 19.745], [5.165, 4.87, 17.913], [5.281, 0.655, 23.44], [8.778, 9.455, 19.776], [1.741, 7.024, 19.521], [7.033, 1.801, 23.024], [5.316, 9.012, 19.726], [8.785, 9.714, 21.915], [7.517, 8.946, 17.549], [8.792, 5.908, 23.446], [3.544, 3.051, 21.436], [8.974, 6.902, 19.335], [3.541, 5.577, 21.632], [1.579, 0.47, 17.528], [3.073, 4.998, 17.009], [5.458, 1.472, 20.049], [5.471, 4.349, 19.814], [8.777, 3.098, 23.4], [7.032, 3.048, 21.439], [1.788, 9.719, 21.908], [4.157, 6.709, 18.399], [0.036, 5.576, 21.631], [3.415, 8.494, 19.256], [1.745, 9.547, 19.756], [-0.068, 2.814, 19.235], [8.692, 1.699, 19.474], [0.962, 3.97, 14.636], [6.76, 6.523, 18.189], [1.585, 5.488, 18.257], [-0.01, 9.467, 17.75], [0.034, 8.301, 21.431], [7.042, 7.055, 23.023], [8.59, 5.362, 18.029], [7.043, 8.299, 21.434], [8.67, 4.189, 19.747], [6.757, 4.122, 12.794], [6.988, 10.319, 12.797], [2.694, 1.608, 16.031], [3.91, 7.24, 16.482], [8.636, 0.3, 17.896], [-0.073, 4.373, 17.855], [6.907, 4.246, 14.966], [0.409, 1.474, 13.461], [5.52, 9.562, 13.714], [5.143, 3.166, 15.639], [5.188, 8.504, 16.514], [6.344, 8.015, 14.235], [10.124, 3.122, 13.758], [3.078, 6.384, 14.9], [3.068, 3.795, 15.118], [0.134, 8.372, 15.984], [2.222, 0.494, 14.164], [2.565, 8.371, 17.24], [3.326, 4.561, 12.79], [9.62, 4.223, 12.194], [-0.097, 1.601, 17.514], [4.302, 2.934, 18.04], [5.23, 0.326, 15.0]]}, "notes_on_the_results": {"known_limit": "Where our DFT code holds a lanthanide's 4f shell in the core, it uses pslibrary's PAW files with an added f projector. That projector was set by agreement with VASP, so a repeat in VASP isn't wholly independent. "}, "run_times": ["melt and quench of 2 cells with the learned potential PET-MAD, 64 runs (168 atoms): 2,195 to 6,364 s each on 4 vCPUs (AMD EPYC, Intel Xeon).", "r²SCAN relaxation in our DFT code, 128 runs (168 atoms): 156 to 834 s each on 16 vCPUs (AMD EPYC, Intel Xeon).", "HSE06 single point in our DFT code, 4 runs (168 atoms): 662 to 961 s each on 16 vCPUs (AMD EPYC)."]}